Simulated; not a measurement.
{"formula": "Zn2TiO4", "space_group": "Imma", "property": "effective masses", "method": {"name": "r²SCAN without spin–orbit coupling or phonons, as the bare bands' conductivity masses, averaged over each edge's carriers at 300 K", "program": "The DFT code and BoltzTraP2 26.3.1"}, "notes": ["A carrier's mass is the harmonic mean over directions.", "The distance to the next band is the least at one k-point, among the states within 0.1 eV of the edge.", "Coordinates of k are in the reciprocal axes of the conventional cell.", "The remaining notes are on the crystal's structure and ground state.", "The gap in r²SCAN is typically 20 to 30% too narrow, by our tests."], "caution": "Some of these results are doubtful; see the notes after them.", "structure": {"cell": {"a": 5.883, "b": 5.96, "c": 8.612}, "sites": [["Zn", "4c", 0.25, 0.25, 0.25], ["Zn", "4e", 0, 0.25, 0.6388], ["Ti", "4a", 0, 0, 0], ["O", "8h", 0, 0.0131, 0.2255], ["O", "8i", 0.2246, 0.25, 0.997]], "relaxed_in": "r²SCAN", "starting_structure": "a calculated one from the Materials Project"}, "values": {"electron_mass_mₑ": 1.1, "electron_masses_by_direction_mₑ": {"along a": 0.85, "along b": 1.1, "along c": 1.9}, "electron_density_of_states_mass_mₑ": 1.1, "effective_density_of_conduction_states_at_300_K_per_cm3": 2.9e+19, "conduction_bottom_at": "Γ", "distance_to_the_next_conduction_band_eV": 0.69, "hole_mass_mₑ": 1.5, "hole_masses_by_direction_mₑ": {"along a": 0.93, "along c": 1.6, "along b": 4.5}, "hole_density_of_states_mass_mₑ": 1.7, "effective_density_of_valence_states_at_300_K_per_cm3": 5.8e+19, "valence_top_at": "zone-boundary point k = (0, 0, 1)", "distance_to_the_next_valence_band_eV": 0.11}, "ground_state": {"method": "r²SCAN", "program": "dft", "energy_above_hull_meV_per_atom": 31, "magnetic_order": "none"}, "notes_on_the_results": {"notes": ["The gap of these bands, 1.86 eV, is well under HSE06's with spin–orbit coupling, 3.16, so their edges may be other states than the real ones, or have other shapes.", "The remaining notes are on the crystal's structure and ground state.", "Another structure of this formula, a measured one (COD 1544334) in space group P4_322, lies 19 meV per atom below the crystal."], "on_the_method": {"known_error": "These bands' gap is far from HSE06's, which our tests don't cover, and a light band's mass can then be off by a factor of two or more."}}, "run_times": {"this_property": ["r²SCAN single point with band energies (14 atoms, 72 k-points, bands at 64 k-points): 12 s on 4 vCPUs (AMD EPYC).", "r²SCAN single point with band energies, 4 runs (14 atoms, 72 k-points): from 7 s (bands at 186 k-points) to 14 s (bands at 276 k-points) on 16 vCPUs, summing to 42 s.", "BoltzTraP2, band interpolation and Boltzmann transport (14 atoms, 3 bands, 486 irreducible k-points): 5 s on 4 vCPUs (AMD EPYC).", "Together these used 12 vCPU-minutes."]}}